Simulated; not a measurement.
{"formula": "HfNbP", "space_group": "Pnma", "property": "orbital make-up of the electronic states", "method": {"name": "r²SCAN, with Löwdin's projections of the states", "program": "our DFT code", "known_error": "In our tests on 61 crystals, our DFT code and VASP agreed within 0.05 eV on a centre and 1 point on a share nine times in ten, but another choice of orbitals often changes a share by 10 to 60% of itself, and typically moves a centre by 0.1 eV, or by 0.3 for an early metal's d and 0.7 for a metal's p."}, "notes": ["Our DFT code projects the states on free atoms' orbitals, made orthogonal by Löwdin's method, and our own script averages over energy, so counts and shares are approximate.", "A shell's centre is the mean energy of the middle 80% of its filled states, over all its element's atoms, and its marks are the means around their 10% and 90% points. Its count includes its share of the bonds, so a formally empty shell has one too.", "Energies are from the Fermi level, and states are counted down to −17 eV. A shell may have gaps between its marks, so its centre is a mean and needn't be a level. Weight in a distant band can pull a mark far out, and the centre too.", "Densities of states are of both spins, and are converged to about 5%, except beside narrow peaks and in dips. Those at the Fermi level are averaged over about 0.1 eV, so beside a steep edge they take in its tail.", "The rest of the states lies in shells that aren't named, such as most elements' outer s, or in no orbital, as between the atoms. Most metals' empty p shells aren't projected on, so their neighbours' counts and shares take in part of that weight.", "These states are calculated without spin–orbit coupling, which would split Hf 5d."], "structure": {"cell": {"a": 6.861, "b": 3.528, "c": 8.296}, "sites": [["Hf", "4c", 0.0332, 0.25, 0.1674], ["Nb", "4c", 0.1409, 0.25, 0.5599], ["P", "4c", 0.2624, 0.25, 0.8559]], "relaxed_in": "r²SCAN", "starting_structure": "a calculated one from the Materials Project"}, "values": {"filled_shells": {"Hf 5d": {"electrons_per_atom": 3.1, "centre_eV": -2.85, "lower_mark_eV": -7.6, "upper_mark_eV": -0.9}, "Nb 4d": {"electrons_per_atom": 4.4, "centre_eV": -2.75, "lower_mark_eV": -6.7, "upper_mark_eV": -1.0}, "P 3p": {"electrons_per_atom": 3.6, "centre_eV": -4.96, "lower_mark_eV": -6.6, "upper_mark_eV": -2.8}}, "states_at_the_fermi_level_per_eV_per_atom": 0.45, "mean_states_per_eV_per_atom_in_ranges_from_the_fermi_level": {"−1.5 to 0 eV": 0.39, "−0.3 to 0 eV": 0.35, "0 to 0.3 eV": 0.45, "0 to 1.5 eV": 0.59}, "shares_at_the_fermi_level_percent": {"Nb 4d": 45, "Hf 5d": 40, "P 3p": 7, "the rest": 8}, "states_at_the_fermi_level_per_eV_per_atom_of_its_element": {"Hf 5d": 0.54, "Nb 4d": 0.61, "P 3p": 0.092}}, "ground_state": {"method": "r²SCAN", "program": "our DFT code", "energy_above_hull_meV_per_atom": 0, "magnetic_order": "none"}, "notes_on_the_results": {"notes": ["Within 1.5 eV of the Fermi level the density of states, per eV and atom and averaged over about 0.1 eV, is highest (1.11) at the lower end of that range. Within 1.5 eV of the Fermi level it is lowest (0.20) at −0.60 eV."]}, "run_times": {"this_property": ["Our DFT code, r²SCAN single point with density of states (12 atoms, 250 k-points, 1,520-point k-mesh for the density of states): 29 s on 16 vCPUs (AMD EPYC)."]}}